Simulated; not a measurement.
{"formula": "Rb2AgCl2F2", "space_group": "I4/mmm", "property": "electric field gradients and quadrupole couplings", "method": {"name": "r²SCAN", "program": "dft", "known_error": "In our tests on 74 crystals, none a known magnet or with a U, 83 quadrupole couplings lay typically 10% from the measured ones, but small ones can be far off, and in four salts with nearly degenerate d orbitals Fe's Mössbauer splittings were mostly 1.6 to 3 times too large."}, "notes": ["The gradients are for atoms at rest. Vzz is the tensor's principal value of largest size. A coupling is the size of eQVzz/h, for the isotope's tabulated quadrupole moment Q (Stone, IAEA, INDC(NDS)-0833, 2021).", "The gradients are those of the magnetic state, whose order, uneven filling of the orbitals or slight distortion can give a site a gradient or an asymmetry that the structure's symmetry forbids. Where it makes a site's atoms differ, the largest is given. An NQR line leaves out the hyperfine field of that order, which would split it.", "The remaining notes are on the crystal's structure and ground state.", "Without a U, r²SCAN can turn an insulating oxide or halide with moments into a metal.", "r²SCAN can give a metal moments that are too large, or that the real one lacks, and can choose the wrong order."], "caution": "Some of these results are doubtful; see the notes after them.", "values": {"sites": {"Rb": {"Vzz_1e21_V_per_m2": 2.44, "asymmetry": 0.0, "isotope": "87Rb", "quadrupole_coupling_size_MHz": 7.87, "highest_NQR_line_MHz": 3.94}, "Ag": {"Vzz_1e21_V_per_m2": 4.3, "asymmetry": 0.0}, "Cl": {"Vzz_1e21_V_per_m2": 13.5, "asymmetry": 0.0, "Vzz_axis": "along c (towards a neighbouring Ag)", "isotope": "35Cl", "quadrupole_coupling_size_MHz": 26.7, "highest_NQR_line_MHz": 13.3}, "F": {"Vzz_1e21_V_per_m2": 12.6, "asymmetry": 0.11}}}, "structure": {"cell": {"a": 4.596, "c": 15.484}, "sites": [["Rb", "4e", 0, 0, 0.3783], ["Ag", "2a", 0, 0, 0], ["Cl", "4e", 0, 0, 0.16], ["F", "4c", 0, 0.5, 0]], "relaxed_in": "r²SCAN", "starting_structure": "a calculated one from the Alexandria database"}, "ground_state": {"method": "r²SCAN", "program": "dft", "energy_above_hull_meV_per_atom": 0, "magnetic_order": "ferromagnetic", "kind_of_order_is_decided_in_this_method": false}, "notes_on_the_results": {"notes": ["By Löwdin's projections, Cl's p orbital along the axis of Vzz holds 1.74 electrons, and the two across it 1.95 each on average. These counts move charge from anions to cations, so they compare only between sites with like neighbours, and to about 0.03 electron. In our tests such counts followed large changes of a gradient, but not always those of about 10%.", "At Rb, Ag and F, a coarser mesh of k-points may change the gradient by up to a quarter, or by 0.04 × 10²¹ V/m² where it is small.", "The remaining notes are on the crystal's structure and ground state.", "The magnetic order is undecided, since the lowest states are too close to rank with confidence.", "The Ag ions lie on a symmetry axis and, by a rough count from the net moment, may have their d level partly filled, and no run started from a Jahn–Teller distortion that alternates from ion to ion. So r²SCAN could have missed a gap that needs such a distortion, or an order of the orbitals or charges."]}, "run_times": {"this_property": ["r²SCAN single point with electric field gradients, 2 runs (7 atoms, spin-polarised): 39 s (1,125 k-points) and 56 s (2,700 k-points) on 16 vCPUs (Intel Xeon).", "r²SCAN single point (7 atoms, 512 k-points, spin-polarised): 64 s on 4 vCPUs (Intel Xeon).", "Together these used 30 vCPU-minutes."]}}